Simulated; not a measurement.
{"step": "IrCl(CO)3* → Ir(CO)3* + Cl*", "covered_by": "O*, 8 in the cell, or 7.8 a nm²", "face": "Ir(111)", "about": "Part of a network of reactions for the thermal atomic layer deposition of Ir on itself. The slab was cut from the crystal at rev-vdW-DF2's lattice (a = 3.859 Å), and is 11.1 Å thick, with its lowest 67% of atoms held. In rev-vdW-DF2's tests of this slab with Cl, CO and an adatom, a finer k-mesh than the energies' moved an energy of adsorption by up to 0.02 eV (1.0%), a wider cell (where the site was the same) by 0.05 eV (2.3%), and more held layers by 0.06 eV (2.9%), where the percentages are of those energies' mean size.", "method": "Plane-wave PAW DFT in our DFT code. rev-vdW-DF2 made the structures and vibrations, from starts that learned potentials proposed, and r²SCAN+rVV10, optB88-vdW and RPBE are single points on those structures. optB88-vdW is close kin to rev-vdW-DF2, so their agreement shows little. RPBE has no dispersion, so it binds large fragments too weakly, to the slab and to each other. A star marks what is adsorbed. Energies are electronic, with no zero-point energy unless they say so. PET-MAD ran with D3 dispersion. The slab is Ir96, with its lowest 64 atoms held, in a cell of 1.03 nm² by 30 Å, with a dipole correction. Its k-mesh is 2×2 shifted for structures and 3×3 shifted for energies, which are extrapolated from a Gaussian smearing of 0.2 eV. Each energy had a search for lower electronic states. rev-vdW-DF2's also tested for a magnet, and the other methods have spin only where it found one. In a bond or a structure the slab's atoms are marked (s) and the layer's (l), and z is from the slab's highest atom under the layer alone. Atoms count as bonded within 1.22 times the sum of their covalent radii plus 0.1 Å, and hollows of different stacking aren't told apart. Wavenumbers are with the slab held still, so by the reduced mass the stretch of a bond to one of its atoms is too low, by up to about half where that atom is much the lighter. The layer is held still too, so the stretch of a heavy atom's bond to one of its light atoms can be several times too low. The layer's copies are spectators, and whatever the equation names is added to them. Every structure has that same count, which stay whole on the slab but are arranged anew, and its energy is taken against the layer alone, as its own search arranged it, which needn't be the lowest way. What is added can squeeze the spectators into the rest of a small cell, which can cost more than on a wide face at this coverage. Only a metal atom that is added, bare or in a complex, may bond to spectators, and not if one of its ligands is their like. Any other bond to one counts as another species, and so as another step. Whether such a layer would form, or last at a process's temperature, isn't tested here. Each reactant and product is at its lowest found, in a cell of its own with the whole layer. But IrCl(CO)3* was sought by landing the free molecule, so a lower form may lie behind a barrier. A path may pass through such a form, and the values still count from the given one.", "the_layer_alone_in_rev-vdW-DF2": {"copies_by_their_bonds": {"O to 3 Ir": 8}}, "search": "The learned potential PET-MAD began 18 scans and 40 guesses with the bonds half made, tried tops in 64 further arrangements of the spectators, and refined the lowest. DFT tried 3 of its lowest paths, and a lower one may exist. Moves between sites, of the spectators too, are taken to be faster than the step.", "known_errors": ["Against 15 barriers of small molecules on Ru, Rh, Ir and NiAl, derived from measurements (three are those of functionals that match molecular beams, one of them RPBE), the mean absolute error was 0.41 eV (46% of the mean size) in rev-vdW-DF2, 0.50 (55%) in r²SCAN+rVV10, 0.35 (39%) in optB88-vdW and 0.16 (18%) in RPBE. On average rev-vdW-DF2 put the 7 from the gas 0.56 eV (77%) too low, the 5 splittings on the surface 0.29 eV (31%) too low and the 3 recombinations 0.28 eV (22%) too high. In rev-vdW-DF2, 29 differences between them of over 0.2 eV (0.87 on average) were 58% off, and 86% had the right sign. So rev-vdW-DF2 missed our pass mark (0.2 eV and 25%, with differences under 50% off and 85% right in sign). RPBE met it. Trends between faces are barely tested. No measured case had a halogen, a precursor or a large ligand, or was on Mo or a silicide.", "In all 26 whole reactions that were checked against tabulated enthalpies (of metal halides, carbonyls and RuO₄), all four methods put the way from the gaseous precursor to the film too far uphill, by a mean 1.6 to 1.9 eV a molecule (47% to 57% of the mean size). Their spread doesn't show this error, and how it's shared among the steps is unknown.", "That check is of clean faces. Among spectators only two values were checked, water's binding among O on Ru and CO's barrier to burning among O on Rh (with 0.44 of a layer, against the measured 0.5), and the mean absolute error was 0.18 eV (20% of the mean size) in rev-vdW-DF2, 0.33 (37%) in r²SCAN+rVV10, 0.18 (21%) in optB88-vdW and 0.27 (30%) in RPBE. These are too few for a pass.", "A lower arrangement may exist. A fragment that is no step's reactant has seldom had such a start.", "Of 161 random states and tops on covered faces, a search twice as long from another seed found one lower by over 0.1 eV for 29 (18%), by 1.12 eV at most, and only a higher one for 25. It found one for 1 of the 2 that had none.", "In 14 random cases with no spin in the narrower cells, VASP's r²SCAN+rVV10 gave the saddles' heights over their two ends within 0.008 eV of this program's on average (1.0% of their mean size), and 0.04 eV at worst."], "outcome": "The top is a saddle that was converged on DFT's forces, with a negative curvature along its mode. DFT relaxations from its two sides gave the structures before and after it. Those could stop at 0.05 eV/Å, so either may be a shelf and no true minimum.", "top_above_the_reactants_eV": {"covered": {"rev-vdW-DF2": 0.79, "r²SCAN+rVV10": 0.83, "optB88-vdW": 0.79, "RPBE": 0.74, "range": "0.09 eV, 11% of their mean size (0.04 eV without RPBE)"}, "clean": {"rev-vdW-DF2": 0.13, "r²SCAN+rVV10": 0.19, "optB88-vdW": 0.15, "RPBE": 0.11}}, "top_above_the_free_molecule_eV": {"covered": {"rev-vdW-DF2": -1.17, "r²SCAN+rVV10": -1.69, "optB88-vdW": -1.08, "RPBE": 0.69, "range": "2.38 eV, 206% of their mean size (0.61 eV without RPBE)", "signs": "differ, but only by RPBE's"}, "clean": {"rev-vdW-DF2": -3.2, "r²SCAN+rVV10": -3.76, "optB88-vdW": -3.09, "RPBE": -1.44}}, "rise_of_the_top_from_the_clean_face_eV": {"rev-vdW-DF2": 2.02, "r²SCAN+rVV10": 2.07, "optB88-vdW": 2.0, "RPBE": 2.13, "range": "0.13 eV, 6% of their mean size (0.07 eV without RPBE)", "signs": "agree"}, "entrance": "PET-MAD pressed the molecule through the layer onto the slab and lifted it off in several ways, and DFT relaxed only the highest point of the lowest one or two, with the height of its centre held and springs that keep its bonds from stretching far, which can raise it. A point whose layer then moved by over 0.8 Å is passed over, so the easiest way in may be lower. It lay 3.7 Å from the slab, and at -0.52 eV against the free molecule in rev-vdW-DF2. So no clear barrier over the gas was seen, but the potential may hide one further in.", "rates": {"about": "By transition-state theory, at kT/h over the highest in free energy of the top and the two sides, with no tunnelling, diffusion or count of equivalent paths. Where two fragments meet, a constant is per site, and is to be multiplied by both coverages. The adsorbate's atoms vibrate harmonically on a rigid slab, with imaginary modes and those under 50 cm⁻¹ raised to that, which understates the entropy of what is loosely bound. They leave out the layer's own vibrations and the entropy of its arrangements. The products apart have no energy here, so no rise to them is counted.", "°C": [200, 300, 400], "forward": {"rev-vdW-DF2_zero_point_change_to_the_top_eV": -0.02, "rev-vdW-DF2_prefactor_over_the_top_at_300_°C_per_s": "3.2e+12", "log10_rate_constant_per_s": {"rev-vdW-DF2": [4.3, 5.7, 6.7], "r²SCAN+rVV10": [3.8, 5.3, 6.4], "optB88-vdW": [4.2, 5.6, 6.7], "RPBE": [4.7, 6.1, 7.1], "range": [0.9, 0.8, 0.7], "range_without_RPBE": [0.5, 0.4, 0.3]}}, "from_the_gas": {"about": "Of an ideal gas that is trapped at every collision, and then either leaves or takes this step, on 15 sites a nm². It assumes a free way to where the path begins, which may be a ready hole in the layer, so the real chance may be orders of magnitude lower.", "collisions_per_site_and_s_at_10_Pa": [4600.0, 4200.0, 3800.0], "log10_chance_per_collision_if_the_way_in_is_free": {"rev-vdW-DF2": [0.0, 0.0, 0.0], "r²SCAN+rVV10": [0.0, 0.0, 0.0], "optB88-vdW": [0.0, 0.0, 0.0], "RPBE": [-13.7, -12.3, -11.2], "range": [13.7, 12.3, 11.2], "range_without_RPBE": [0.0, 0.0, 0.0]}}}, "in_rev-vdW-DF2": {"apart": {"IrCl(CO)3*": "Ir to 3 Ir; C to 1 Ir; Cl to 1 Ir"}, "along_the_path": {"before": {"eV_against_the_top_on_the_structures_mesh": -0.59, "parting_Ir1–Cl8_Å": 2.62, "bonded": "Ir to 3 Ir; C to 1 Ir; Cl to 1 Ir"}, "top": {"eV_against_the_top_on_the_structures_mesh": 0.0, "parting_Ir1–Cl8_Å": 3.47, "bonded": "Ir to 2 Ir; C to 1 Ir; Cl to 1 Ir"}, "after": {"eV_against_the_top_on_the_structures_mesh": -0.37, "parting_Ir1–Cl8_Å": 4.11, "bonded": "Ir to 3 Ir; C to 1 Ir; Cl to 1 Ir"}}, "at_the_top": {"bonds_to_the_slab_Å": {"Ir1–Ir(s)": [2.58, 2.72], "C2–Ir(s)": [2.05], "Cl8–Ir(s)": [2.33]}, "own_bonds_Å": {"Ir1–C2": 2.03, "C2–O3": 1.17, "Ir1–C4": 1.89, "C4–O5": 1.15, "Ir1–C6": 1.88, "C6–O7": 1.15}, "bader_charge_e": -0.12, "bader_charges_e": {"Ir1": 0.5, "C2": 0.86, "O3": -1.04, "C4": 1.03, "O5": -1.05, "C6": 1.0, "O7": -1.05, "Cl8": -0.36}, "work_function_eV": {"the_layer_alone": 6.22, "with_it": 6.11}, "wavenumbers_cm-1": "44i 37 44 67 72 85 100 101 119 135 243 286 345 365 390 436 440 478 480 502 532 1845 2016 2062", "to_the_nearest_spectators_Å": ["O3–O(l) 2.67", "Cl8–O(l) 3.23", "Cl8–O(l) 3.27"], "structure_Å": "Ir1 0.00 0.00 2.16; C2 -1.05 1.74 2.09; O3 -1.46 2.48 2.89; C4 1.06 0.66 3.58; O5 1.70 1.08 4.43; C6 -0.65 -1.40 3.23; O7 -1.12 -2.22 3.88; Cl8 3.34 -0.95 2.28; Ir(s) 0.57 -0.92 -0.18; Ir(s) -0.84 1.50 0.06; Ir(s) 3.27 -0.89 -0.05; O(l) -3.49 3.03 1.25; O(l) 3.29 -4.00 1.23; O(l) 6.00 0.63 1.25"}}, "doubts": ["Some of these results are doubtful; see the notes after them."], "notes_on_the_results": {"doubts": ["On PET-MAD 22 of 64 starts of IrCl(CO)3* on the clean face broke up, so it may split as it lands. Its state is only the lowest that stayed whole."]}, "run_times": ["a search for a fragment's layers with the learned potential PET-MAD (114 atoms): 1,346 s on 16 vCPUs (AMD EPYC).", "anneals by molecular dynamics, and relaxations with a learned potential, and not DFT (104 atoms): 141 s on one shared H100.", "relaxations with a learned potential, and not DFT (104 atoms): 1 s on one shared H100.", "rev-vdW-DF2 relaxation of a slab in our DFT code, 4 runs (104 atoms): 69 to 109 s each on 16 vCPUs (AMD EPYC).", "rev-vdW-DF2 single point on a slab in our DFT code, with a search for lower electronic states, 4 runs (104 to 112 atoms): 49 to 802 s each on 16 vCPUs (AMD EPYC, Intel Xeon).", "a search for a fragment's poses with the learned potential PET-MAD (104 atoms): 757 s on 16 vCPUs (AMD EPYC).", "a search for a step's saddles with the learned potential PET-MAD, 2 runs (104 to 112 atoms): 910 to 1,956 s each on 16 vCPUs (AMD EPYC).", "a search for a fragment's poses among spectators with the learned potential PET-MAD (112 atoms): 1,007 s on 16 vCPUs (Intel Xeon).", "rev-vdW-DF2 search for a saddle and its ends in our DFT code, with the learned potential PET-MAD choosing the steps (112 atoms): 3,510 s on 16 vCPUs (Intel Xeon).", "r²SCAN+rVV10 single point on a slab in our DFT code, with a search for lower electronic states, 2 runs (104 to 112 atoms): 360 to 689 s each on 16 vCPUs (Intel Xeon).", "optB88-vdW single point on a slab in our DFT code, with a search for lower electronic states, 2 runs (104 to 112 atoms): 95 to 115 s each on 16 vCPUs (AMD EPYC).", "RPBE single point on a slab in our DFT code, with a search for lower electronic states, 2 runs (104 to 112 atoms): 72 to 101 s each on 16 vCPUs (AMD EPYC, Intel Xeon).", "rev-vdW-DF2 force constants of an adsorbate by finite differences in our DFT code, 2 runs (112 atoms): 1,538 to 1,681 s each on 16 vCPUs (Intel Xeon)."]}